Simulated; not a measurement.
{"formula": "Ba2FeV2O9", "space_group": "P2_1/m", "property": "refractive index and optical absorption", "method": {"name": "r²SCAN+U by independent particles, moved to HSE06's gap, without excitons, local fields, phonons or spin–orbit coupling", "program": "dft", "known_error": "We have no test on magnets, and in our tests on 54 other crystals with direct gaps over 1.2 eV, it missed the refractive index measured below the gap by 3% on average."}, "notes": ["The onsets share the error of HSE06's gap. In our tests on 44 magnetic insulators of 3d metals, HSE06 missed the measured gap, mostly an edge of absorption, by 0.7 eV on average, and was usually too wide.", "The remaining notes are on the crystal's structure and ground state.", "In our tests on oxides, the gap in r²SCAN with a U missed measured ones by 0.5 eV on average, and was about as often too wide as too narrow.", "r²SCAN+U can choose the wrong magnetic order, or give one to a crystal that really has none."], "caution": "Some of these results are doubtful; see the notes after them.", "values": {"refractive_index_at_long_wavelengths": 2.11, "electronic_permittivity": 4.47, "refractive_index_at_589_nm": 2.32, "refractive_index_at_589_nm_by_polarisation": {"perpendicular to the bc plane": 2.18, "along c": 2.29, "along b": 2.49}, "birefringence_at_long_wavelengths": 0.127, "birefringence_at_589_nm": 0.314, "abbe_number": null, "onset_of_direct_absorption_at_1_per_μm_eV": 2.19, "onset_above_band_gap_eV": 0.39, "onset_of_direct_absorption_at_10_per_μm_eV": 3.42, "direct_absorption_at_589_nm_per_μm": 0.2, "efficiency_of_an_ideal_solar_cell_0.5_μm_thick_by_direct_absorption_percent": 15.5}, "structure": {"cell": {"a": 8.451, "b": 5.824, "c": 9.323, "beta": 114.34}, "sites": [["Ba", "2e", 0.293, 0.25, 0.4064], ["Ba", "2e", 0.7005, 0.25, 0.2299], ["Fe", "2a", 0, 0, 0], ["V", "2e", 0.5795, 0.25, 0.8054], ["V", "2e", 0.99, 0.25, 0.6851], ["O", "2e", 0.1241, 0.25, 0.5953], ["O", "2e", 0.1433, 0.25, 0.0676], ["O", "2e", 0.4793, 0.25, 0.9261], ["O", "2e", 0.7843, 0.25, 0.5511], ["O", "2e", 0.8125, 0.25, 0.918], ["O", "4f", 0.0252, 0.4995, 0.8008], ["O", "4f", 0.4889, 0.5177, 0.3134]], "relaxed_in": "r²SCAN+U (U = 2.5 eV on Fe and 1 eV on V)", "starting_structure": "a calculated one from the Alexandria database"}, "ground_state": {"method": "r²SCAN+U", "program": "dft", "energy_above_hull_meV_per_atom": 43, "magnetic_order": "ferromagnetic", "kind_of_order_is_decided_in_this_method": false}, "notes_on_the_results": {"notes": ["Every transition is moved up by 1.04 eV, which makes the least direct gap 1.81 eV, as in HSE06. That is also its band gap, to within 0.02 eV.", "The transition across r²SCAN+U's least direct gap, at Γ, is forbidden or nearly so: its Kane energy 2|p|²/m is under 0.01 eV. No transition at that point up to 3.0 eV higher has a mean Kane energy of 1 eV.", "Direct absorption that is under 1 per μm, but can still matter in a thick piece, begins at the least direct gap of 1.81 eV.", "Some polarisation reaches 1 per μm at 2.17 eV, and at 2.33 eV all of them do, a spread of 0.16 eV. The first polarisation lies along b and the last perpendicular to the bc plane, 90° apart.", "Up to 9 eV, the mean ε₂, smoothed by 0.1 eV, has 5 peaks, of which the lowest in energy and the most prominent are 1.2 at 2.5 eV, 2.5 at 3.9 eV, 4.7 at 5.8 eV and 4.6 at 7.4 eV.", "Light of 589 nm lies above the direct gap, so the index there is the real part of a complex one, which we haven't tested and which can change fast with the wavelength. The mean index rises by 0.0117 from 656 to 486 nm, for an Abbe number of 113.3, which doesn't count, since the crystal absorbs at or near those wavelengths.", "Sunlight (AM1.5G) offers 19.7 mA/cm² above the band gap of 1.80 eV, of which a film 500 nm thick on a mirror, with no reflection at its front, absorbs 11.4. With only the radiative loss of a perfect absorber with that gap, a film's efficiency would be 15.5%. That is as uncertain as the absorption near the edge.", "The shift exceeds the gap that it corrects, so the strength of the absorption near the edge is uncertain. Where that absorption is strong, the index is uncertain too, even at long wavelengths. In a magnet one shift for all transitions is crude, and those within an ion's own shell, which colour many such crystals, are missing.", "The remaining notes are on the crystal's structure and ground state.", "The magnetic order is undecided, since the lowest states are too close to rank with confidence."]}, "run_times": {"this_property": ["HSE06 single point with band energies (28 atoms, 24 k-points, bands at 5 k-points, spin-polarised): 76 s on 16 vCPUs (AMD EPYC).", "r²SCAN+U single point with independent-particle optics (28 atoms, 96 k-points, 48-point k-mesh for the optics, 258 bands, k·p interpolation between the k-points, spin-polarised): 1.9 min on 16 vCPUs (AMD EPYC).", "r²SCAN+U single point with independent-particle optics (28 atoms, 96 k-points, 1 k-point for the optics, 87 empty bands, spin-polarised): 51 s on 16 vCPUs (AMD EPYC).", "Together these used 64 vCPU-minutes."]}}